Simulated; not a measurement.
{"formula": "Ca3GaP3", "space_group": "Pnma", "property": "electric field gradients and quadrupole couplings", "method": {"name": "r²SCAN", "program": "dft", "known_error": "In our tests on 74 crystals, 83 quadrupole couplings of various elements lay typically 10% from the measured ones, and within 25% four times in five, though small ones can be far off."}, "notes": ["The gradients are for atoms at rest. Vzz is the tensor's principal value of largest size. A coupling is the size of eQVzz/h, for the isotope's tabulated quadrupole moment Q (Stone, IAEA, INDC(NDS)-0833, 2021). A site's number counts its element's sites in the structure's order."], "caution": "Some of these results are doubtful; see the notes after them.", "structure": {"cell": {"a": 11.97, "b": 4.07, "c": 13.068}, "sites": [["Ca", "4c", 0.0692, 0.25, 0.1063], ["Ca", "4c", 0.2738, 0.25, 0.2881], ["Ca", "4c", 0.3549, 0.25, 0.0003], ["Ga", "4c", 0.0594, 0.25, 0.7024], ["P", "4c", 0.042, 0.25, 0.3503], ["P", "4c", 0.1005, 0.25, 0.8838], ["P", "4c", 0.2431, 0.25, 0.6251]], "relaxed_in": "r²SCAN", "starting_structure": "a calculated one from the Alexandria database"}, "values": {"sites": {"Ca1": {"Vzz_1e21_V_per_m2": 2.02, "asymmetry": 0.42, "isotope": "43Ca", "quadrupole_coupling_size_MHz": 1.99, "highest_NQR_line_MHz": 0.419}, "Ca2": {"Vzz_1e21_V_per_m2": 2.84, "asymmetry": 0.03, "isotope": "43Ca", "quadrupole_coupling_size_MHz": 2.8, "highest_NQR_line_MHz": 0.6}, "Ca3": {"Vzz_1e21_V_per_m2": 1.79, "asymmetry": 0.35, "isotope": "43Ca", "quadrupole_coupling_size_MHz": 1.77, "highest_NQR_line_MHz": 0.375}, "Ga": {"Vzz_1e21_V_per_m2": -1.57, "asymmetry": 0.98, "isotope": "69Ga", "quadrupole_coupling_size_MHz": 6.51, "highest_NQR_line_MHz": 3.74}, "P1": {"Vzz_1e21_V_per_m2": -6.31, "asymmetry": 0.87}, "P2": {"Vzz_1e21_V_per_m2": 7.99, "asymmetry": 0.34}, "P3": {"Vzz_1e21_V_per_m2": 6.83, "asymmetry": 0.02}}}, "ground_state": {"method": "r²SCAN", "program": "dft", "energy_above_hull_meV_per_atom": 0, "magnetic_order": "none"}, "notes_on_the_results": {"notes": ["By Löwdin's projections, Ga's p orbital along the axis of Vzz holds 0.67 electrons, and the two across it 0.66 each on average. These counts move charge from anions to cations, so they compare only between sites with like neighbours, and to about 0.03 electron. In our tests an imbalance of under 0.2 electron followed the gradient poorly.", "Where the asymmetry is near 1, Vzz's sign and axis say little.", "The remaining notes are on the crystal's structure and ground state.", "Learned potentials relaxed some other structures of this formula and put them higher, and DFT didn't calculate them, so one may still be lower.", "At its size, the gap in r²SCAN is typically 20 to 40% too narrow, by our tests, and can be under half the real one."]}, "run_times": {"this_property": ["r²SCAN single point with electric field gradients (28 atoms, 84 k-points): 14 s on 16 vCPUs (AMD EPYC).", "r²SCAN single point (28 atoms, 84 k-points): 24 s on 16 vCPUs (AMD EPYC).", "Together these used 10 vCPU-minutes."]}}